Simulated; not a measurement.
{"formula": "BaLaPd4In2", "space_group": "P-6m2", "property": "plasma frequency and Fermi velocity", "method": {"name": "r²SCAN", "program": "The DFT code and BoltzTraP2 26.3.1", "known_error": "In our tests on 28 metals, its plasma frequencies missed the measured ones by 13% in the median and were mostly too high, most of all in the magnets Fe and FeSn, at 1.7 and 2.6 times the measured."}, "notes": ["BoltzTraP2 interpolated the bands from 220 irreducible k-points. The sums over the Fermi surface are at 300 K, without spin–orbit coupling. The plasma frequency is Drude's, unscreened. All electrons are taken to have one mean free path λ, which isn't calculated. Correlations that make electrons heavier are left out."], "values": {"plasma_frequency_eV": 4.52, "rms_fermi_velocity_1e5_m_per_s": 6.36, "resistivity_times_mean_free_path_1e-16_ohm_m2": 16.1, "lowest_plasma_frequency_eV": 2.65, "highest_plasma_frequency_eV": 5.21, "resistivity_times_mean_free_path_along_best_axis_1e-16_ohm_m2": 12.3, "resistivity_times_mean_free_path_along_worst_axis_1e-16_ohm_m2": 40.9}, "structure": {"cell": {"a": 4.656, "c": 10.208}, "sites": [["Ba", "1a", 0, 0, 0], ["La", "1d", "1/3", "2/3", 0.5], ["Pd", "2g", 0, 0, 0.3342], ["Pd", "2h", "1/3", "2/3", 0.2136], ["In", "2i", "2/3", "1/3", 0.2653]], "relaxed_in": "r²SCAN", "starting_structure": "a calculated one from the Open Quantum Materials Database"}, "ground_state": {"method": "r²SCAN", "program": "dft", "energy_above_hull_meV_per_atom": 14, "magnetic_order": "none"}, "notes_on_the_results": {"notes": ["The plasma frequency is 5.21 eV in the ab plane and 2.65 along c, with a root mean square of 4.52. On their own k-mesh, these sums have 0.46 states per eV and atom at the Fermi level.", "The resistivity times λ is 12.3 × 10⁻¹⁶ Ω m² in the ab plane and 40.9 along c, with a harmonic mean of 16.1."]}, "run_times": {"this_property": ["r²SCAN single point with band energies, 2 runs (8 atoms, 324 k-points): 28 s (bands at 42 k-points) and 38 s (bands at 96 k-points) on 4 vCPUs (AMD EPYC).", "r²SCAN single point with band energies, 3 runs (8 atoms, 324 k-points): from 16 s (bands at 220 k-points) to 26 s (bands at 320 k-points) on 16 vCPUs (AMD EPYC), summing to 65 s.", "BoltzTraP2, band interpolation and Boltzmann transport, 3 runs (8 atoms, 5 bands): from 4 s (42 irreducible k-points) to 5 s (96 irreducible k-points) on 4 vCPUs (AMD EPYC), summing to 13 s.", "Together these used 23 vCPU-minutes."]}}